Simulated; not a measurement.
{"formula": "Bi2ZnO6", "space_group": "P-31m", "property": "band gap", "method": {"name": "HSE06, without phonons or spin–orbit coupling, but for the values that name the coupling", "program": "dft", "known_error": "In our tests on 31 oxides and halides of Zn, Cd, Ga, In, Ge, Sn or Sb, HSE06's gap was nearly always narrower than the measured one, by 0.55 eV on average."}, "notes": ["HSE06's band edges were sought on its k-mesh, at points where the ground state's bands lie at or near their edges, and where its own levels pointed to a narrower gap. So a place that symmetry doesn't fix is usually taken from those bands, and is only rough.", "The change that spin–orbit coupling makes to the gap is from HSE06 made self-consistent with it.", "Coordinates of k are in the reciprocal axes of the conventional cell."], "caution": "The crystal's structure or ground state is in some doubt; see the notes after the results.", "values": {"band_gap_eV": 1.16, "gap_type": "indirect, but nearly direct", "valence_top_at": "near k = (0.57, −0.13, 0.31)", "conduction_bottom_at": "Γ", "least_direct_gap_eV": 1.18, "least_direct_gap_at": "Γ", "band_gap_with_spin_orbit_eV": 1.2, "least_direct_gap_with_spin_orbit_eV": 1.22}, "measured": ["Measured on ZnBi2O6 (P42/mnm): band gap 1.7 eV (powder, optical band gap).", "Measured on ZnBi2O6 (P42/mnm): band gap 1.8 eV (approximate, n-type conducting).", "Measured on ZnBi2O6 (trirutile, P42/mnm): band gap 1.53 eV.", "Measured on ZnBi2O6 (P42/mnm): optical gap 1.53 eV (diffuse reflectance)."], "structure": {"cell": {"a": 5.451, "c": 4.469}, "sites": [["Bi", "2c", "1/3", "2/3", 0], ["Zn", "1b", 0, 0, 0.5], ["O", "6k", 0.3397, 0, 0.2492]], "relaxed_in": "r²SCAN", "starting_structure": "a calculated one from the Alexandria database"}, "ground_state": {"method": "r²SCAN", "program": "dft", "energy_above_hull_meV_per_atom": 162, "band_gap_eV": 0.12, "band_gap_with_spin_orbit_eV": 0.16, "magnetic_order": "none"}, "notes_on_the_results": {"notes": ["The coupling changes the ground state's gap by at most a third, and on average narrows its direct gaps by under a third of the least one, so the bands are taken not to be inverted by it.", "The remaining notes are on the crystal's structure and ground state.", "Another structure of this formula, one built by analogy with a form of Bi₂MgO₆, in space group P4_2/mnm, lies 114 meV per atom below the crystal."]}, "run_times": {"this_property": ["HSE06 single point with band energies (9 atoms, 150 k-points, bands at 4 k-points): 18 s on 16 vCPUs (AMD EPYC).", "HSE06+SOC single point with band energies (9 atoms, 150 k-points, bands at 1 k-point): 82 s on 16 vCPUs (AMD EPYC).", "Together these used 27 vCPU-minutes."]}}